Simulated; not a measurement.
{"formula": "La3AuGa2", "space_group": "P4/mmm", "property": "Bader charges", "method": {"name": "r²SCAN, with Bader's analysis of the density", "program": "our DFT code", "known_error": "In our tests on over 100 crystals, our DFT code's and VASP's mean charges of an element differed by 0.01 e in the median, and by about 0.3 e at most, in perchlorates, where our DFT code's match a calculation with all the electrons."}, "notes": ["Sites are numbered by element in the order of the structure's list, and are given only where an element's atoms differ by 0.05 e or more.", "A Bader charge is not an oxidation state: in a salt it's usually smaller, and in an alloy it also counts how the atoms share the space.", "Our own script averages the atoms' charges, and gives any maximum of the density on a bond between two like atoms of a non-metal or metalloid to those atoms.", "Electrons between the atoms, as in an electride, count as an atom's unless the density has a maximum there.", "The values leave out spin–orbit coupling."], "structure": {"cell": {"a": 3.711, "c": 11.704}, "sites": [["La", "1a", 0, 0, 0], ["La", "2g", 0, 0, 0.3331], ["Au", "1d", 0.5, 0.5, 0.5], ["Ga", "2h", 0.5, 0.5, 0.1698]], "relaxed_in": "r²SCAN", "starting_structure": "a calculated one from the Alexandria database"}, "values": {"mean_charges_e": {"La": 1.29, "Au": -1.4, "Ga": -1.24}, "charges_of_unlike_sites_e": {"La1": 1.21, "La2": 1.34}, "mean_basin_volumes_Å3": {"La": 24.1, "Au": 30.6, "Ga": 29.1}}, "ground_state": {"method": "r²SCAN", "program": "our DFT code", "energy_above_hull_meV_per_atom": 78, "magnetic_order": "none"}, "run_times": {"this_property": ["Our DFT code, r²SCAN single point with Bader charges (6 atoms, 588 k-points): 13 s on 4 vCPUs (AMD EPYC)."]}}